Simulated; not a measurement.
{"formula": "C18H18SiSn", "space_group": "P-1", "property": "refractive index and optical absorption", "method": {"name": "r²SCAN+rVV10 by independent particles, moved to HSE06's gap, without excitons, local fields, phonons or spin–orbit coupling", "program": "dft", "known_error": "In our tests on three crystals of molecules or rare-gas atoms the refractive index was 6 to 9% too high, partly because their relaxed cells are denser than the measured ones."}, "notes": ["Local fields, which are strong in a molecule or a molecular ion, would lower the index most along its bonds, and can halve the birefringence.", "The onsets rest on HSE06's gap, which is too narrow in such crystals, and leave out excitons, which lower a real edge and so take back much of that error, or reverse it. In our two tests, that gap lay 0.3 and 0.4 eV above the measured edge of absorption.", "The remaining notes are on the crystal's structure and ground state.", "In a crystal of molecules, the gap in r²SCAN+rVV10 was typically 35 to 45% narrower than by G₀W₀ in our tests."], "structure": {"cell": {"a": 9.543, "b": 9.631, "c": 10.403, "alpha": 72.58, "beta": 64.66, "gamma": 73.9}, "sites": [["Sn", "2i", 0.1566, 0.2065, 0.0727], ["Si", "2i", 0.2839, 0.3877, 0.1087], ["C", "2i", 0.0931, 0.7192, 0.8345], ["C", "2i", 0.0927, 0.2208, 0.802], ["C", "2i", 0.126, 0.2123, 0.6602], ["C", "2i", 0.1528, 0.5863, 0.7859], ["C", "2i", 0.181, 0.9803, 0.3465], ["C", "2i", 0.1994, 0.8039, 0.8187], ["C", "2i", 0.213, 0.9927, 0.1995], ["C", "2i", 0.2122, 0.1829, 0.8566], ["C", "2i", 0.212, 0.8443, 0.4342], ["C", "2i", 0.2759, 0.7182, 0.3754], ["C", "2i", 0.2785, 0.8654, 0.1416], ["C", "2i", 0.2801, 0.1666, 0.5712], ["C", "2i", 0.3095, 0.729, 0.2292], ["C", "2i", 0.3145, 0.5389, 0.7224], ["C", "2i", 0.3608, 0.7563, 0.7562], ["C", "2i", 0.3663, 0.1353, 0.7663], ["C", "2i", 0.4, 0.1282, 0.6242], ["C", "2i", 0.4185, 0.6243, 0.7076], ["H", "2i", 0.0281, 0.7423, 0.1301], ["H", "2i", 0.0315, 0.2414, 0.6201], ["H", "2i", 0.0736, 0.5178, 0.7964], ["H", "2i", 0.1294, 0.0773, 0.3948], ["H", "2i", 0.1573, 0.9087, 0.8535], ["H", "2i", 0.1867, 0.8366, 0.548], ["H", "2i", 0.2327, 0.5444, 0.0478], ["H", "2i", 0.2324, 0.3709, 0.2691], ["H", "2i", 0.2996, 0.6123, 0.4441], ["H", "2i", 0.305, 0.8712, 0.0278], ["H", "2i", 0.3068, 0.1608, 0.4603], ["H", "2i", 0.3606, 0.6312, 0.1829], ["H", "2i", 0.3585, 0.4355, 0.685], ["H", "2i", 0.4414, 0.8235, 0.7447], ["H", "2i", 0.4582, 0.3524, 0.0485], ["H", "2i", 0.4622, 0.106, 0.8049], ["H", "2i", 0.4556, 0.4107, 0.3429], ["H", "2i", 0.4796, 0.9061, 0.4456]], "relaxed_in": "r²SCAN+rVV10", "starting_structure": "a measured one from the Crystallography Open Database"}, "values": {"refractive_index_at_long_wavelengths": 1.81, "electronic_permittivity": 3.27, "refractive_index_at_589_nm": 1.86, "refractive_index_at_589_nm_by_polarisation": {"at 45° from b": 1.78, "at 27° from a": 1.85, "another way at 45° from b": 1.93}, "birefringence_at_long_wavelengths": 0.134, "birefringence_at_589_nm": 0.148, "abbe_number": 23, "onset_of_direct_absorption_at_1_per_μm_eV": 5.03, "onset_above_band_gap_eV": 0.03, "onset_of_direct_absorption_at_10_per_μm_eV": 5.2, "direct_absorption_at_589_nm_per_μm": 0, "efficiency_of_an_ideal_solar_cell_0.5_μm_thick_by_direct_absorption_percent": 0.0}, "ground_state": {"method": "r²SCAN+rVV10", "program": "dft", "energy_above_hull_meV_per_atom": 226, "magnetic_order": "none"}, "notes_on_the_results": {"notes": ["Every transition is moved up by 0.74 eV, which makes the least direct gap 5.03 eV, as in HSE06. The band gap in HSE06 is 4.99 eV, and without phonons nothing is absorbed between the two.", "The transition across r²SCAN+rVV10's least direct gap, at Γ, is weak: its Kane energy 2|p|²/m is 0.36 eV, as a mean over polarisations. Several states lie at each end, and the Kane energy is summed over those at one end. The first transition at that point whose mean Kane energy is 1 eV or more lies 0.19 eV higher.", "Some polarisation reaches 1 per μm at 5.03 eV, and at 5.11 eV all of them do, a spread of 0.09 eV. The first polarisation lies at 32° from b and the last at 50° from a, 87° apart.", "Up to 12 eV, the mean ε₂, smoothed by 0.1 eV, has peaks of 7.8 at 5.8 eV and 2.2 at 10.3 eV."]}, "run_times": {"this_property": ["HSE06 single point with band energies (76 atoms, 8 k-points, bands at 5 k-points): 22 s on 32 vCPUs (AMD EPYC).", "r²SCAN+rVV10 single point with independent-particle optics (76 atoms, 3×3×3 k-mesh, 299 bands, k·p interpolation between the k-points): 71 s on 16 vCPUs (Intel Xeon).", "r²SCAN+rVV10 single point with independent-particle optics (76 atoms, 3×3×3 k-mesh, 1 k-point for the optics, 117 empty bands): 58 s on 16 vCPUs (Intel Xeon).", "Together these used 46 vCPU-minutes."]}}